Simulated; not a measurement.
{"fragment": "H2O", "formula": "H2O", "face": "RuAl(110)", "about": "Part of a network of reactions for the thermal atomic layer deposition of RuAl on itself. The slab was cut from the crystal at rev-vdW-DF2's lattice (a = 2.993 Å), and is 6.3 Å thick, with its lowest 50% of atoms held and Al and Ru outermost. In rev-vdW-DF2 its surface energy is 42% above that of the lowest face that was tried, (100), at chemical potentials midway between those of the film's equilibria with its two neighbouring solids. In rev-vdW-DF2's tests of this slab with Cl, CO and an adatom, a finer k-mesh than the energies' moved an energy of adsorption by up to 0.007 eV (0.4%), a wider cell (where the site was the same) by 0.01 eV (0.6%), and more held layers by 0.05 eV (2.7%), where the percentages are of those energies' mean size. The clean slab has no moment in rev-vdW-DF2, but r²SCAN+rVV10 has a magnetic state that is 1 meV an atom lower, which isn't used.", "method": "Plane-wave PAW DFT. rev-vdW-DF2 made the structures and vibrations, from starts that learned potentials proposed, and r²SCAN+rVV10, optB88-vdW and RPBE are single points on those structures. optB88-vdW is close kin to rev-vdW-DF2, so their agreement shows little, and RPBE has no dispersion, so it binds large fragments too weakly. A star marks what is adsorbed. Each fragment is alone in its cell on a clean face, where a film that grows is crowded and rough. Energies are electronic, with no zero-point energy unless they say so. The slab is Al32Ru32, with its lowest 32 atoms held, in a cell of 1.01 nm² by 22.5 Å, with a dipole correction. Its k-mesh is 2×2 shifted for structures and 3×3 for energies, which are extrapolated from a Gaussian smearing of 0.2 eV. Each energy had a search for lower electronic states. rev-vdW-DF2's also tested for a magnet, and the other methods have spin only where it found one. Free molecules and solids were relaxed in rev-vdW-DF2 too, in cells and meshes of their own, and each method has one cutoff for them and the slab. Atoms count as bonded within 1.22 times the sum of their covalent radii plus 0.1 Å, and hollows of different stacking aren't told apart. Wavenumbers are with the slab held still, so by the reduced mass the stretch of a bond to one of its atoms is too low, by up to about half where that atom is much the lighter.", "search": "The learned potential PET-MAD relaxed 32 starts, which were made by docking it at random sites. It then tried 16 changes to the lowest. Another learned potential relaxed 96 more starts. DFT relaxed 5 of the proposed structures.", "known_errors": ["Against 9 binding energies of H, O and small molecules on Ru, Rh and Ir, derived from measurements, the mean absolute error was 0.33 eV (29% of the mean size) in rev-vdW-DF2, 0.49 (43%) in r²SCAN+rVV10, 0.33 (29%) in optB88-vdW and 0.29 (25%) in RPBE. In rev-vdW-DF2, all of them were too strong. RPBE's error is mostly that of NH₃ and two alkanes, which it binds too weakly or not at all. In rev-vdW-DF2, 7 differences between them of over 0.2 eV (0.61 on average) were 25% off, and 100% had the right sign. So rev-vdW-DF2 missed our pass mark (0.2 eV and 25%, with differences under 50% off and 85% right in sign). Trends between faces are barely tested. No measured case had a halogen, a precursor or a large ligand, or was on Mo or a compound.", "A random 75 early fragments were searched again, about three times as hard and from another seed. In rev-vdW-DF2 that found a state over 0.1 eV lower (3% of a mean formation energy) in 6 of them, by at most 0.8 eV. The larger ones among them had had about 50 to 65 starts on PET-MAD, where later ones have 112."], "adsorption_energy_eV": {"reaction": "H2O(g) → H2O*", "rev-vdW-DF2": -0.54, "r²SCAN+rVV10": -0.66, "optB88-vdW": -0.53, "RPBE": -0.18, "range": "0.48 eV, 101% of their mean size (0.13 eV without RPBE)", "signs": "agree"}, "desorption": {"about": "Whole, by detailed balance with an ideal gas, assuming that every collision sticks with no barrier, on 15 sites a nm². It may react sooner. The adsorbate's atoms vibrate harmonically on a rigid slab, with imaginary modes and those under 50 cm⁻¹ raised to that, which understates the entropy of what is loosely bound.", "°C": [200, 300, 400], "rev-vdW-DF2_zero_point_change_on_adsorbing_eV": 0.07, "free_energy_of_adsorption_at_10_Pa_eV": {"rev-vdW-DF2": [0.52, 0.72, 0.92], "r²SCAN+rVV10": [0.39, 0.6, 0.8], "optB88-vdW": [0.52, 0.72, 0.92], "RPBE": [0.88, 1.08, 1.28]}, "log10_rate_constant_per_s": {"rev-vdW-DF2": [9.8, 10.6, 11.1], "r²SCAN+rVV10": [8.5, 9.5, 10.2], "optB88-vdW": [9.8, 10.6, 11.1], "RPBE": [13.6, 13.7, 13.8], "range": [5.1, 4.2, 3.6], "range_without_RPBE": [1.3, 1.1, 0.9]}}, "in_rev-vdW-DF2": {"bonded": "O to 1 Ru", "bonds_to_the_slab_Å": {"O1–Ru(s)": [2.34]}, "own_bonds_Å": {"O1–H2": 0.97, "O1–H3": 0.97}, "bader_charge_e": 0.03, "bader_charges_e": {"O1": -1.1, "H2": 0.57, "H3": 0.57}, "work_function_eV": {"clean": 4.91, "with_it": 4.37}, "d_band_centre_of_the_bonded_atoms_when_clean_eV": -0.83, "largest_move_of_a_slab_atom_Å": 0.1, "wavenumbers_cm-1": "58 80 124 221 429 492 1547 3594 3696", "poses_and_their_eV_above_it_on_the_structures_mesh": [["O to 1 Ru", 0.0], ["O to 1 Al", 0.19]], "structure_Å": "O1 0.00 0.00 2.40; H2 -0.04 -0.94 2.68; H3 0.88 0.33 2.68; Ru(s) 0.06 -0.04 0.07"}, "run_times": ["a search for a fragment's poses with the learned potential PET-MAD (67 atoms): 88 s on 16 vCPUs (AMD EPYC).", "relaxations with a learned potential, and not DFT (67 atoms): 12 s on one shared H100.", "rev-vdW-DF2 relaxation of a slab, 6 runs (64 to 67 atoms): 22 to 195 s each on 16 vCPUs (AMD EPYC, Intel Xeon).", "rev-vdW-DF2 single point on a slab, with a search for lower electronic states, 3 runs (64 to 67 atoms): 40 to 566 s each on 16 vCPUs (AMD EPYC, Intel Xeon).", "r²SCAN+rVV10 single point on a slab, with a search for lower electronic states, 2 runs (64 to 67 atoms): 60 to 184 s each on 16 vCPUs (AMD EPYC, Intel Xeon).", "optB88-vdW single point on a slab, with a search for lower electronic states, 2 runs (64 to 67 atoms): 61 to 110 s each on 16 vCPUs (Intel Xeon).", "RPBE single point on a slab, with a search for lower electronic states, 2 runs (64 to 67 atoms): 22 to 27 s each on 16 vCPUs (Intel Xeon).", "rev-vdW-DF2 force constants of an adsorbate by finite differences in the DFT code (67 atoms): 205 s on 16 vCPUs (AMD EPYC)."]}